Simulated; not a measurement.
{"formula": "Y2Nb3Si4", "space_group": "P2_1/c", "property": "Bader charges", "method": {"name": "r²SCAN, with Bader's analysis of the density", "program": "our DFT code", "known_error": "In our tests on over 100 crystals, our DFT code's and VASP's mean charges of an element differed by 0.01 e in the median, and by about 0.3 e at most, in perchlorates, where our DFT code's match a calculation with all the electrons."}, "notes": ["Sites are numbered by element in the order of the structure's list, and are given only where an element's atoms differ by 0.05 e or more.", "A Bader charge is not an oxidation state: in a salt it's usually smaller, and in an alloy it also counts how the atoms share the space.", "Our own script averages the atoms' charges, and gives any maximum of the density on a bond between two like atoms of a non-metal or metalloid to those atoms.", "Electrons between the atoms, as in an electride, count as an atom's unless the density has a maximum there."], "values": {"mean_charges_e": {"Y": 1.56, "Nb": 0.75, "Si": -1.34}, "charges_of_unlike_sites_e": {"Si1": -1.3, "Si2": -1.39}, "mean_basin_volumes_Å3": {"Y": 14.8, "Nb": 16.4, "Si": 20.9}}, "structure": {"cell": {"a": 7.044, "b": 7.058, "c": 6.895, "beta": 108.76}, "sites": [["Y", "4e", 0.3115, 0.1702, 0.4341], ["Nb", "2a", 0, 0, 0], ["Nb", "4e", 0.243, 0.6769, 0.2523], ["Si", "4e", 0.0053, 0.1247, 0.6273], ["Si", "4e", 0.4164, 0.5369, 0.631]], "relaxed_in": "r²SCAN", "starting_structure": "a calculated one from the Alexandria database"}, "ground_state": {"method": "r²SCAN", "program": "our DFT code", "energy_above_hull_meV_per_atom": 0, "magnetic_order": "none"}, "run_times": {"this_property": ["Our DFT code, r²SCAN single point with Bader charges (18 atoms, 280 k-points): 26 s on 16 vCPUs (AMD EPYC)."]}}